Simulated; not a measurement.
{"formula": "Ca3Cu2Al2", "space_group": "Pbcm", "property": "orbital make-up of the electronic states", "method": {"name": "r²SCAN, with Löwdin's projections of the states", "program": "our DFT code", "known_error": "In our tests on 61 crystals, our DFT code and VASP agreed within 0.05 eV on a centre and 1 point on a share nine times in ten, but another choice of orbitals often changes a share by 10 to 60% of itself, and typically moves a centre by 0.1 eV, or by 0.3 for an early metal's d and 0.7 for a metal's p."}, "notes": ["Our DFT code projects the states on free atoms' orbitals, made orthogonal by Löwdin's method, and our own script averages over energy, so counts and shares are approximate.", "A shell's centre is the mean energy of the middle 80% of its filled states, over all its element's atoms, and its marks are the means around their 10% and 90% points. Its count includes its share of the bonds, so a formally empty shell has one too.", "Energies are from the Fermi level, and states are counted down to −12 eV, or −17 for Al 3p. A shell may have gaps between its marks, so its centre is a mean and needn't be a level. Weight in a distant band can pull a mark far out, and the centre too.", "Densities of states are of both spins, and are converged to about 5%, except beside narrow peaks and in dips. Those at the Fermi level are averaged over about 0.1 eV, so beside a steep edge they take in its tail.", "The rest of the states lies in shells that aren't named, such as most elements' outer s, or in no orbital, as between the atoms. Most metals' empty p shells aren't projected on, so their neighbours' counts and shares take in part of that weight.", "The empty d shell of Ca is projected on for the shares, and not for the counts.", "The d shell of Ca is wide enough to take in part of the neighbours' states, so its weight at the Fermi level can be too high."], "values": {"filled_shells": {"Cu 3d": {"electrons_per_atom": 9.8, "centre_eV": -3.29, "lower_mark_eV": -3.8, "upper_mark_eV": -2.8}, "Al 3p": {"electrons_per_atom": 3.3, "centre_eV": -1.77, "lower_mark_eV": -4.1, "upper_mark_eV": -0.3}}, "states_at_the_fermi_level_per_eV_per_atom": 0.49, "mean_states_per_eV_per_atom_in_ranges_from_the_fermi_level": {"−1.5 to 0 eV": 0.5, "−0.3 to 0 eV": 0.46, "0 to 0.3 eV": 0.58, "0 to 1.5 eV": 0.63}, "shares_at_the_fermi_level_percent": {"Al 3p": 40, "Ca 3d": 37, "Cu 3d": 6, "the rest": 17}, "states_at_the_fermi_level_per_eV_per_atom_of_its_element": {"Ca 3d": 0.42, "Cu 3d": 0.1, "Al 3p": 0.68}}, "structure": {"cell": {"a": 5.802, "b": 8.297, "c": 13.311}, "sites": [["Ca", "4d", 0.1576, 0.2371, 0.25], ["Ca", "8e", 0.3605, 0.6115, 0.6006], ["Cu", "8e", 0.1148, 0.5267, 0.086], ["Al", "4c", 0.1238, 0.25, 0], ["Al", "4d", 0.3194, 0.5848, 0.25]], "relaxed_in": "r²SCAN", "starting_structure": "a calculated one from the Alexandria database"}, "ground_state": {"method": "r²SCAN", "program": "our DFT code", "energy_above_hull_meV_per_atom": 17, "magnetic_order": "none"}, "notes_on_the_results": {"notes": ["Within 1.5 eV of the Fermi level the density of states, per eV and atom and averaged over about 0.1 eV, is highest (0.77) at +1.35 eV. Within 1.5 eV of the Fermi level it is lowest (0.40) at the lower end of that range."]}, "run_times": {"this_property": ["Our DFT code, r²SCAN single point with density of states, 2 runs (28 atoms, 90 k-points, 480-point k-mesh for the density of states): 2.6 to 4.8 min each on 16 vCPUs (Intel Xeon).", "Of these, the runs added for the analysis of the shells (methods run: r²SCAN) used 42 vCPU-minutes.", "Of these, the runs added for the analysis of the Fermi level (methods run: r²SCAN) used 78 vCPU-minutes.", "A calculation may also rest on runs that weren't added for it."]}}